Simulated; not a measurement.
{"film": "amorphous In–Ga–Zn oxide (In:Ga:Zn = 3:1:1)", "defect": "one added H", "series": "Added H atoms in amorphous In–Ga–Zn oxide (In:Ga:Zn = 3:1:1), from site to site", "method": "Plane-wave PAW DFT in our DFT code, at the one k-point (¼, ¼, ¼) and at the film's own fixed lattice. r²SCAN found the structures, with the middle of a smooth cutoff at 330 eV in the searches and then at 540 eV. HSE06, DD-PBE0 and HISS are single points at those structures, at 510 eV. DD-PBE0 has 1/ε∞ = 0.26 of exact exchange, by the film's calculated ε∞, and HISS is a double range-separated hybrid. An even number of electrons was relaxed without spin, and then tested for a lower magnetic state in r²SCAN, but in the hybrids only at saddles with a narrow gap. \"HSE06, relaxed\" is no single point, but has each structure converged again in HSE06. At each charge DFT relaxed starting structures about the site, and for a full shell that stayed there a learned potential proposed more. The lowest form at the site was taken, which needn't be the lowest in the cell. Where hops were searched, it then settled, step by step, into any lower minimum that it reaches with its electrons kept, either over less than 0.2 eV or, if that minimum is no hop away, by a way no higher than its lowest hop. Values are for the settled form unless they say otherwise. H was searched throughout one sphere, of radius 3.5 Å about an O, so its forms lie at different places. At +1 it's a hydroxyl. At −1 it was searched as H⁻ on metal, and separately as a hydroxyl beside two electrons that metals trap within 4.2 Å of the H, and a level takes the lower of those in each method unless it says otherwise. That second search mostly began by drawing two metals together as the O between them made way. It had no learned potential, hops or settling, so how fast its form arises is unknown, and charge 0 wasn't started from it. A hop moves an O or H by over 1.5 Å to another site, or changes what an H is bonded to. It keeps any trapped electrons at every minimum and saddle on its way, and in r²SCAN has a barrier back of at least 0.15 eV. Its barrier is r²SCAN's highest saddle over the start, with no zero-point energy or correction for images. Where it has several, those within 0.1 eV of that one were tested too, and some lower ones, as where its prefactor is large. Its rate adds the waiting time over any of them that lengthens the wait by a quarter or more in some method. An untested one may still be the slowest. A rate is along that one way, and counts no time in any minimum but the start. A hop's end may fall further. A single hop may be undone, so these aren't the activation energies of diffusion. Climbing-image nudged elastic bands (NEBs) ran towards the likeliest neighbouring minima. A saddle was sought at each hump, and any that converged was relaxed down both sides, until saddles, or NEBs with no hump, joined the two ends, or a few rounds had run. The lowest hops found are given, with each sort of end in turn. Rates are from harmonic transition-state theory with quantum modes and no thermal expansion, times Skodje and Truhlar's tunnelling factor for a parabolic barrier. A prefactor is one saddle's rate divided by exp(−barrier/kT), so it includes the zero-point energy, which the barrier leaves out. Every method's rate has r²SCAN's prefactor, in which any other mode within 15 cm⁻¹ of zero counts as 15. The modes are the whole cell's, at the lower cutoff. Structures and charges are r²SCAN's. In, Ga and Zn count as bonded to O within 2.65, 2.35 and 2.5 Å, and to H within 2.45, 2.2 and 2.25. A bond to O is broken or made if it passes that by 0.15 Å on both sides. Coordinates are in Å from the O, the vacant site, the H or the middle of two H.", "film's_making": "The film is modelled by 8 cubic, periodic and stoichiometric cells of 168 atoms, with no surface and no hydrogen of their own. A learned potential cooled each from a melt, at 10 K/ps from 1,900 to 700 K, at no pressure. r²SCAN relaxed the cells to zero pressure, though a cube keeps a shear stress of about 1 GPa, and aged them: it put a vacancy (neutral, and +2) or a proton at each O, or a hydride beside each metal atom, relaxed, undid that and relaxed again, and kept any form that was over 0.04 eV lower with no O–O or metal–metal bond. A wider search can still find lower ones. A sputtered or ALD film isn't made so, and its structure may differ.", "known_errors": "At 34 sites r²SCAN's search was repeated with twice the effort and another seed. Of their 50 lowest barriers, 37 stayed within 0.05 eV. The rest moved by a median of 24%, and three several-fold, mostly as the defect began in another form. At the full cutoff and with opposite finite differences, 12 hops' r²SCAN prefactors moved by 0.08 of a decade (root mean square; 20%), but the harmonic approximation itself wasn't tested. Converged again in cells eight times as large, in r²SCAN at the lower cutoff, 61 barriers moved by 0.10 eV (root mean square; 12% of their mean), and most where the defect rearranges the film widely. Nine more had saddles whose filled level lay over r²SCAN's conduction edge or within 0.3 eV of it, and at least four of those ionised. Even with their electrons kept at the defect, the nine fell by 25% on average (17% in HSE06 at those structures), and two by over 75%. At the same structures, 31 r²SCAN barriers differed in VASP by 0.05 eV (root mean square; 6%). Against the RPA at the same structures, 36 barriers of defects with H were on average 12% lower in r²SCAN, and 7 to 8% in HSE06 and DD-PBE0, while HISS's scattered by 12%. For 24 of bare vacancies, the root mean square difference was 5% in HSE06 and DD-PBE0, 10% in r²SCAN and 14% in HISS. ", "lab_check": "We found no measurement of single hops in a film, or of H⁻'s, so only H⁺'s long-range diffusion was tested. For H⁺ in crystalline In₂O₃, HSE06's diffusivity at 450 °C was 6 times the measured one, within our bar of 30 times, but its activation energy was 44% (0.21 eV) too high, which misses our bar of 25%. In amorphous InGaZnO₄, HSE06's diffusivity (a geometric mean of eight cells) was off from four measured ones by a factor of 12 (from the logarithms' root mean square), within the bar of 30, being about 12 times too low at 100 °C and 19 times too high at 400. Its activation energy was 54% (0.44 eV) over the slope through those four, which misses the bar of 25%, and the other methods' were 46 to 68% over. The search was widened after the first comparison, in which HSE06 had a factor of 14 and 61%. The four are from one study, by way of a later paper's figure, of films rich in H whose ratio we took to be 1:1:1, and don't lie on one line: deuterium's slope up to 200 °C is 0.89 eV, and H's from 300 °C is 1.29. In crystalline ZnO, where we set no bar as measured slopes disagree, HSE06's diffusivity at 300 °C was about 85 times two measured ones, which traps may lower. Models of films' anneals and transistors' drift that were built on like calculations have missed their tests against measurements.", "cell": {"atoms": "In42 Ga14 Zn14 O98", "side_Å": 13.01, "film's_density_g/cm³": 6.27}, "site": "cell 4, site 160, an O that was chosen at random, apart from its cell's others", "charges": [{"charge": "+1", "start": {"hydrogen_is": "a hydroxyl", "hydrogen": [{"nearest_O_Å": 0.979, "next_O_Å": 1.87, "between_those_O_Å": 2.73, "nearest_O's_metals": "In at 2.12 Å (5 O), In at 2.31 Å (6 O)", "Bader_charge_e": 0.58}]}, "search": "36 relaxations at neighbouring places, 57 NEBs and 78 saddles", "hops": [{"hop": "the proton moves to another O", "saddles_on_the_way": 4, "H_moves_Å": [2.57], "film's_change": {"furthest_move": "O by 0.71 Å", "move_over_0.5_Å": "1 O", "bonds_broken": "1 In–O"}, "saddle": {"its_unstable_mode_moves_most": "H", "hydrogen": [{"nearest_O_Å": 1.214, "next_O_Å": 1.23, "between_those_O_Å": 2.41, "nearest_O's_metals": "In at 2.08 Å (5 O), In at 2.17 Å (6 O)", "Bader_charge_e": 0.6}], "atoms_within_3.5_Å_of_the_moving_H_xyz": "H 0.00 0.00 0.00; O 0.78 0.92 0.14; O -0.49 -1.08 -0.29; In 1.45 -1.79 0.36; In -0.16 1.87 -1.56; O 0.10 -0.09 -2.63; O -2.12 1.09 -1.52; O -1.04 1.50 2.20; O 0.11 -2.11 1.99; In -1.83 -1.96 1.13; In -1.92 -0.98 -1.98; In 0.61 2.61 1.33; In -0.32 -0.24 3.12; O 2.92 -1.02 -0.91; In 2.19 -0.20 -2.60", "imaginary_wavenumber_cm⁻¹": 880}, "end": {"hydrogen_is": "a hydroxyl", "hydrogen": [{"nearest_O_Å": 0.979, "next_O_Å": 1.89, "between_those_O_Å": 2.7, "nearest_O's_metals": "In at 2.18 Å (5 O), In at 2.23 Å (6 O), In at 2.28 Å (7 O)", "Bader_charge_e": 0.58}]}, "end_over_the_start_eV": {"r²SCAN": 0.34, "HSE06": 0.38, "DD-PBE0": 0.39, "HISS": 0.46, "HSE06, relaxed": 0.38}, "barrier_eV": {"r²SCAN": 0.53, "HSE06": 0.52, "DD-PBE0": 0.53, "HISS": 0.58, "HSE06, relaxed": 0.52}, "barrier's_range_across_methods": {"eV": 0.07, "percent_of_their_mean": 12}, "zero-point_change_eV": -0.12, "other_saddles_that_slow_it": [{"over_r²SCAN's_highest_eV": {"r²SCAN": -0.11, "HSE06": -0.13, "DD-PBE0": -0.14, "HISS": -0.23}, "imaginary_wavenumber_cm⁻¹": 313, "zero-point_change_eV": -0.02, "prefactor_THz": {"100 °C": 15.0, "250 °C": 15.0, "400 °C": 15.0}}, {"over_r²SCAN's_highest_eV": {"r²SCAN": -0.12, "HSE06": -0.15, "DD-PBE0": -0.16, "HISS": -0.23}, "imaginary_wavenumber_cm⁻¹": 70, "zero-point_change_eV": -0.01, "prefactor_THz": {"100 °C": 3.0, "250 °C": 3.0, "400 °C": 3.0}}], "rates": {"100 °C": {"prefactor_THz": 130.0, "log10_of_the_rate_per_second": {"r²SCAN": 6.6, "HSE06": 6.9, "DD-PBE0": 6.8, "HISS": 6.2, "HSE06, relaxed": 6.9}, "range_in_decades": 0.7, "H's_rate_over_D's": 2.0}, "250 °C": {"prefactor_THz": 48.0, "log10_of_the_rate_per_second": {"r²SCAN": 8.2, "HSE06": 8.5, "DD-PBE0": 8.4, "HISS": 8.0, "HSE06, relaxed": 8.4}, "range_in_decades": 0.4, "H's_rate_over_D's": 1.7}, "400 °C": {"prefactor_THz": 28.0, "log10_of_the_rate_per_second": {"r²SCAN": 9.1, "HSE06": 9.3, "DD-PBE0": 9.3, "HISS": 9.0, "HSE06, relaxed": 9.3}, "range_in_decades": 0.3, "H's_rate_over_D's": 1.5}}, "notes": ["Its rates, and H's over D's (in r²SCAN), count the other saddles given too, while the barrier and the prefactor beside them are those of r²SCAN's highest alone. A height over it is from single points at both saddles, as the search left them, with spin tested only at a narrow gap. Relaxed HSE06 takes HSE06's."]}, {"hop": "the proton moves to another O", "saddles_on_the_way": 3, "H_moves_Å": [4.01], "film's_change": {"furthest_move": "Ga by 0.47 Å", "bonds_made": "1 Ga–O"}, "saddle": {"its_unstable_mode_moves_most": "H", "hydrogen": [{"nearest_O_Å": 1.142, "next_O_Å": 1.3, "between_those_O_Å": 2.43, "nearest_O's_metals": "Ga at 1.84 Å (4 O), In at 2.11 Å (6 O)", "Bader_charge_e": 0.61}], "atoms_within_3.5_Å_of_the_moving_H_xyz": "H 0.00 0.00 0.00; O -0.72 0.12 0.88; O 1.05 -0.16 -0.75; In 1.58 1.67 0.05; In 0.16 -1.51 1.90; Ga -1.05 1.63 1.88; In 0.38 0.63 -2.67; O 0.38 2.53 -1.56; O 0.68 2.44 1.78; O -1.57 -0.16 -2.68; O 1.92 -0.13 2.46; O 0.61 -3.26 0.71; O -1.76 -2.48 1.69; In -1.32 -3.23 -0.16", "imaginary_wavenumber_cm⁻¹": 568}, "end": {"hydrogen_is": "a hydroxyl", "hydrogen": [{"nearest_O_Å": 0.966, "next_O_Å": 2.57, "between_those_O_Å": 2.72, "nearest_O's_metals": "Ga at 1.91 Å (5 O), In at 2.22 Å (6 O), In at 2.37 Å (7 O)", "Bader_charge_e": 0.6}]}, "end_over_the_start_eV": {"r²SCAN": -0.01, "HSE06": 0.11, "DD-PBE0": 0.12, "HISS": 0.23, "HSE06, relaxed": 0.1}, "barrier_eV": {"r²SCAN": 0.64, "HSE06": 0.69, "DD-PBE0": 0.71, "HISS": 0.86, "HSE06, relaxed": 0.69}, "barrier's_range_across_methods": {"eV": 0.22, "percent_of_their_mean": 30}, "zero-point_change_eV": -0.14, "rates": {"100 °C": {"prefactor_THz": 510.0, "log10_of_the_rate_per_second": {"r²SCAN": 6.0, "HSE06": 5.4, "DD-PBE0": 5.1, "HISS": 3.1, "HSE06, relaxed": 5.4}, "range_in_decades": 2.9, "H's_rate_over_D's": 3.5}, "250 °C": {"prefactor_THz": 170.0, "log10_of_the_rate_per_second": {"r²SCAN": 8.0, "HSE06": 7.6, "DD-PBE0": 7.4, "HISS": 5.9, "HSE06, relaxed": 7.6}, "range_in_decades": 2.1, "H's_rate_over_D's": 2.5}, "400 °C": {"prefactor_THz": 93.0, "log10_of_the_rate_per_second": {"r²SCAN": 9.2, "HSE06": 8.8, "DD-PBE0": 8.6, "HISS": 7.5, "HSE06, relaxed": 8.8}, "range_in_decades": 1.6, "H's_rate_over_D's": 2.1}}}, {"hop": "the proton moves to another O", "saddles_on_the_way": 3, "at_the_highest": "H turns on its O", "H_moves_Å": [3.49], "film's_change": {"furthest_move": "In by 0.58 Å", "move_over_0.5_Å": "1 In"}, "saddle": {"its_unstable_mode_moves_most": "H", "hydrogen": [{"nearest_O_Å": 0.967, "next_O_Å": 1.89, "between_those_O_Å": 2.65, "nearest_O's_metals": "In at 2.13 Å (5 O), In at 2.24 Å (6 O), In at 2.55 Å (6 O)", "Bader_charge_e": 0.56}], "atoms_within_3.5_Å_of_the_moving_H_xyz": "H 0.00 0.00 0.00; O 0.93 -0.24 -0.07; O -1.62 -0.95 -0.19; In -0.62 -0.53 -2.07; In 1.35 0.48 1.89; In -2.18 0.74 1.12; O -0.86 1.69 -1.74; O -0.30 1.95 1.74; O -1.05 -0.61 2.43; In 2.60 0.39 -1.43; In -1.18 -2.45 1.38; O 1.19 -0.07 -2.96; O 0.55 -3.30 0.61; O 3.11 1.20 0.94", "imaginary_wavenumber_cm⁻¹": 508}, "end": {"hydrogen_is": "a hydroxyl", "hydrogen": [{"nearest_O_Å": 0.984, "next_O_Å": 1.88, "between_those_O_Å": 2.84, "nearest_O's_metals": "In at 2.16 Å (6 O), In at 2.24 Å (6 O), In at 2.26 Å (6 O)", "Bader_charge_e": 0.59}]}, "end_over_the_start_eV": {"r²SCAN": 0.19, "HSE06": 0.22, "DD-PBE0": 0.23, "HISS": 0.24, "HSE06, relaxed": 0.23}, "barrier_eV": {"r²SCAN": 0.72, "HSE06": 0.74, "DD-PBE0": 0.74, "HISS": 0.75, "HSE06, relaxed": 0.74}, "barrier's_range_across_methods": {"eV": 0.03, "percent_of_their_mean": 3}, "zero-point_change_eV": -0.03, "rates": {"100 °C": {"prefactor_THz": 20.0, "log10_of_the_rate_per_second": {"r²SCAN": 3.5, "HSE06": 3.4, "DD-PBE0": 3.3, "HISS": 3.2, "HSE06, relaxed": 3.3}, "range_in_decades": 0.3, "H's_rate_over_D's": 1.5}, "250 °C": {"prefactor_THz": 18.0, "log10_of_the_rate_per_second": {"r²SCAN": 6.3, "HSE06": 6.2, "DD-PBE0": 6.1, "HISS": 6.1, "HSE06, relaxed": 6.1}, "range_in_decades": 0.2, "H's_rate_over_D's": 1.4}, "400 °C": {"prefactor_THz": 18.0, "log10_of_the_rate_per_second": {"r²SCAN": 7.9, "HSE06": 7.7, "DD-PBE0": 7.7, "HISS": 7.7, "HSE06, relaxed": 7.7}, "range_in_decades": 0.2, "H's_rate_over_D's": 1.4}}}], "notes": ["It also shifts to and from a neighbouring place, over less than 0.2 eV and with too low a barrier back to count as a hop."]}, {"charge": "−1", "start": {"hydrogen_is": "H on metal", "hydrogen": [{"nearest_O_Å": 2.372, "its_metals": "In at 1.79 Å (5 O), Ga at 1.84 Å (4 O)", "Bader_charge_e": -0.41}]}, "search": "22 relaxations at neighbouring places, 11 NEBs and 17 saddles", "ionising": "It can give electrons to the conduction band, as it becomes a hydroxyl. In r²SCAN the lowest such way found has its top 0.64 eV over the start. That is only an upper bound, and has no rate, since the band lies well over its true edge at this k-point. That way is lower than any hop that was found at this charge, so in r²SCAN it would probably ionise first.", "hops": [{"hop": "H moves among the metals", "saddles_on_the_way": 1, "H_moves_Å": [3.72], "film's_change": {"furthest_move": "O by 0.80 Å", "move_over_0.5_Å": "2 O", "bonds_broken": "1 In–O and 1 Ga–O", "bonds_made": "1 In–O"}, "saddle": {"its_unstable_mode_moves_most": "H", "hydrogen": [{"nearest_O_Å": 2.332, "its_metals": "In at 1.99 Å (5 O)", "Bader_charge_e": -0.45}], "atoms_within_3.5_Å_of_the_moving_H_xyz": "H 0.00 0.00 0.00; In 1.78 0.33 0.83; O -1.76 -0.94 1.21; O 0.56 2.17 0.81; In -2.24 0.50 -1.02; O 1.80 -1.79 0.38; In -1.04 1.30 1.98; In -0.12 -2.38 1.22; O -0.69 1.78 -2.03; O 1.35 -0.54 -2.45; Ga 0.11 2.94 -0.75; O 0.96 0.91 2.90; Ga 0.13 0.58 -3.20; O -2.19 -1.19 -2.21; O -2.80 1.76 0.69; O -0.31 -3.31 -0.65; O 3.12 1.10 -0.79; In 1.31 -2.53 -1.89", "imaginary_wavenumber_cm⁻¹": 168}, "end": {"hydrogen_is": "H on metal", "hydrogen": [{"nearest_O_Å": 2.232, "its_metals": "In at 1.77 Å (5 O), In at 1.83 Å (5 O)", "Bader_charge_e": -0.4}]}, "end_over_the_start_eV": {"r²SCAN": 0.57, "HSE06": 0.49, "DD-PBE0": 0.48, "HISS": 0.42, "HSE06, relaxed": 0.52}, "barrier_eV": {"r²SCAN": 1.07, "HSE06": 1.08, "DD-PBE0": 1.09, "HISS": 1.18, "HSE06, relaxed": 1.11}, "barrier's_range_across_methods": {"eV": 0.11, "percent_of_their_mean": 10}, "zero-point_change_eV": -0.07, "rates": {"100 °C": {"prefactor_THz": 180.0, "log10_of_the_rate_per_second": {"r²SCAN": -0.3, "HSE06": -0.4, "DD-PBE0": -0.4, "HISS": -1.7, "HSE06, relaxed": -0.8}, "range_in_decades": 1.5, "H's_rate_over_D's": 1.7}, "250 °C": {"prefactor_THz": 120.0, "log10_of_the_rate_per_second": {"r²SCAN": 3.7, "HSE06": 3.6, "DD-PBE0": 3.6, "HISS": 2.7, "HSE06, relaxed": 3.4}, "range_in_decades": 1.0, "H's_rate_over_D's": 1.4}, "400 °C": {"prefactor_THz": 98.0, "log10_of_the_rate_per_second": {"r²SCAN": 5.9, "HSE06": 5.9, "DD-PBE0": 5.8, "HISS": 5.1, "HSE06, relaxed": 5.7}, "range_in_decades": 0.8, "H's_rate_over_D's": 1.3}}}]}], "note_on_the_runs": "A run of rough relaxations has up to four, with the time of all and the steps of the longest.", "run_times": ["rough r²SCAN relaxations of a search, in our DFT code, 16 runs (169 atoms): 153 to 708 s each on 8 vCPUs (AMD EPYC, Intel Xeon).", "rough r²SCAN bands, with their saddles and descents, in our DFT code, 68 runs (169 atoms): 115 to 1,857 s each on 8 vCPUs (AMD EPYC, Intel Xeon).", "r²SCAN saddle search and single point, in our DFT code, 5 runs (169 atoms): 185 to 467 s each on 8 vCPUs (AMD EPYC, Intel Xeon).", "single points in HSE06, DD-PBE0, HISS, with the search for lower states, in our DFT code, 7 runs (169 atoms): 675 to 1,400 s each on 16 vCPUs (AMD EPYC, Intel Xeon).", "HSE06 saddle search and single point, in our DFT code, 2 runs (169 atoms): 818 to 1,043 s each on 16 vCPUs (AMD EPYC).", "r²SCAN relaxation and single point, in our DFT code, 4 runs (169 atoms): 158 to 181 s each on 8 vCPUs (AMD EPYC).", "HSE06 relaxation and single point, in our DFT code, 4 runs (169 atoms): 553 to 1,090 s each on 16 vCPUs (AMD EPYC, Intel Xeon).", "the whole cell's rough r²SCAN force constants, by finite differences, in our DFT code, 5 runs (169 atoms): 152 to 199 s each on one H200.", "HSE06 saddle search and single point, in our DFT code, 2 runs (169 atoms): 39 to 43 s each on one H100.", "single points in HSE06, DD-PBE0, HISS, with the search for lower states, in our DFT code (169 atoms): 63 s on one H100.", "the whole cell's rough r²SCAN force constants, by finite differences, in our DFT code (169 atoms): 12,502 s on 4 vCPUs (AMD EPYC).", "the whole cell's rough r²SCAN force constants, by finite differences, in our DFT code, 2 runs (169 atoms): 183 to 201 s each on one H100.", "single points in r²SCAN, HSE06, DD-PBE0, HISS, with the search for lower states, in our DFT code, 4 runs (169 atoms): 40 to 64 s each on one H100."]}